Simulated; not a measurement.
{"material": "GaAs/Ge on GaAs(110)", "family": "junctions between semiconductors of different families", "design": {"substrate": "GaAs", "face": "110", "first": "GaAs", "second": "Ge"}, "junction": "GaAs/Ge on GaAs(110)", "substrate": "GaAs", "face": "110", "method": "VASP. Each layer is strained to the substrate's lattice and relaxed in r²SCAN+rVV10. Its band edges are HSE06's, plus the shift that spin–orbit coupling gives the valence edge in r²SCAN. A superlattice of the two, relaxed in r²SCAN, lines them up. An alloy's conduction edge is the centre of its lowest unfolded valley.", "check_against_measurements": {"summary": "Against 14 measured junctions between families, the barrier for holes missed by 0.38 eV on average and by up to 0.75. Ten have germanium or its tin alloy as one side, six of them from one laboratory, and all ten steps came out too large in size. Only two join a III–V to a II–VI, and both came out about 0.2 eV too small. The other two, with silicon and copper chloride, came out 0.6 eV too small, and silicon-rich layers were left out of these rules after that was seen. Ten were measured on (001), where the offset depends on the interface's make-up, and all were calculated on (110). Barriers for electrons missed by 0.34 on average, their changes were no better than predicting none, and the gaps weren't scored.", "properties": {"barrier for holes": {"bar": "missed, with values 0.38 eV off on average against a bar of 0.34, though its error in a change is 0.17 where predicting no change has 0.49", "least_change_taken_as_resolved": "0.65 eV"}}, "failed": {"barrier for electrons": "an error in a change of 0.34 eV, against a bar of 0.17 and 0.33 for predicting no change"}}, "limits": "The atoms are at rest and the interfaces abrupt. Each layer is taken as coherent and uniform, whether or not it could be grown so. This method's gaps are mostly too small, by up to about 0.3 eV in cubic III–V compounds, 0.5 in cubic II–VI ones and 0.9 in ZnO, so it can close a narrow gap that is really open. Real interfaces between families mix and dope each other, which is left out.", "definition": "A barrier is the step in energy that a carrier meets in passing from the first layer into the second, as the mean of the superlattice's two interfaces. For electrons it is the second layer's conduction edge less the first's, and for holes the first layer's valence edge less the second's.", "barriers_eV": {"HSE06": {"electrons": -0.011, "holes": -0.595}, "HSE06 with spin–orbit coupling": {"electrons": -0.011, "holes": -0.583}}, "alignment_as_calculated": "of type I, with both carriers in the second layer, though its smaller barrier is near enough to zero for the method's error to change the type", "first_layer": {"material": "GaAs", "cell": "four atoms", "unstrained_a_by_Vegards_law_A": 5.651, "mean_strain_in_plane_percent": 0.0, "strain_along_growth_axis_percent": -0.0, "mean_tensile_stress_in_plane_GPa": -0.0, "mean_bond_lengths_A": {"Ga–As": 2.447}, "band_gap_eV": {"HSE06": 1.412, "HSE06 with spin–orbit coupling": 1.304}, "HSE06_valleys_above_conduction_edge_eV": {"Γ": [-0.0], "L": [0.35, 0.35, 0.35, 0.35], "Δ": [0.62, 0.62, 0.62], "X": [0.65, 0.65, 0.65]}, "r2SCAN_splitting_of_top_two_valence_bands_eV": 0.0, "structure_before_relaxing": {"cell_A": [[3.996, 0.0, 0.0], [0.0, 5.651, 0.0], [0.0, 0.0, 3.996]], "symbols": ["Ga", "As", "Ga", "As"], "positions_A": [[0.0, 0.0, 0.999], [0.0, 1.413, 2.997], [1.998, 2.826, 2.997], [1.998, 4.238, 0.999]]}, "structure_after_relaxing": {"cell_A": [[3.996, 0.0, 0.0], [0.0, 5.651, 0.0], [0.0, 0.0, 3.996]], "symbols": ["Ga", "As", "Ga", "As"], "positions_A": [[0.0, 0.0, 0.999], [0.0, 1.413, 2.997], [1.998, 2.826, 2.997], [1.998, 4.238, 0.999]]}}, "second_layer": {"material": "Ge", "cell": "four atoms", "unstrained_a_by_Vegards_law_A": 5.65, "mean_strain_in_plane_percent": 0.02, "strain_along_growth_axis_percent": 0.04, "mean_tensile_stress_in_plane_GPa": -0.0, "mean_bond_lengths_A": {"Ge–Ge": 2.447}, "band_gap_eV": {"HSE06": 0.806, "HSE06 with spin–orbit coupling": 0.711}, "HSE06_valleys_above_conduction_edge_eV": {"L": [0.0, 0.0, -0.0, -0.0], "Γ": [0.08], "Δ": [0.24, 0.24, 0.24], "X": [0.44, 0.44, 0.44]}, "r2SCAN_splitting_of_top_two_valence_bands_eV": 0.002, "structure_before_relaxing": {"cell_A": [[3.996, 0.0, 0.0], [0.0, 5.651, 0.0], [0.0, 0.0, 3.995]], "symbols": ["Ge", "Ge", "Ge", "Ge"], "positions_A": [[0.0, 0.0, 0.999], [0.0, 1.413, 2.996], [1.998, 2.826, 2.996], [1.998, 4.238, 0.999]]}, "structure_after_relaxing": {"cell_A": [[3.996, 0.0, 0.0], [0.0, 5.651, 0.0], [0.0, 0.0, 3.997]], "symbols": ["Ge", "Ge", "Ge", "Ge"], "positions_A": [[0.0, 0.0, 0.999], [-0.0, 1.413, 2.998], [1.998, 2.826, 2.998], [1.998, 4.238, 0.999]]}}, "superlattice_before_relaxing": {"cell_A": [[3.996, 0.0, 0.0], [0.0, 5.651, 0.0], [0.0, 0.0, 31.971]], "symbols": ["Ga", "As", "Ga", "As", "Ga", "As", "Ga", "As", "Ga", "As", "Ga", "As", "Ga", "As", "Ga", "As", "Ge", "Ge", "Ge", "Ge", "Ge", "Ge", "Ge", "Ge", "Ge", "Ge", "Ge", "Ge", "Ge", "Ge", "Ge", "Ge"], "positions_A": [[0.0, 0.0, 0.999], [0.0, 1.413, 2.997], [1.998, 2.826, 2.997], [1.998, 4.238, 0.999], [0.0, 0.0, 4.995], [0.0, 1.413, 6.993], [1.998, 2.826, 6.993], [1.998, 4.238, 4.995], [0.0, 0.0, 8.991], [0.0, 1.413, 10.989], [1.998, 2.826, 10.989], [1.998, 4.238, 8.991], [0.0, 0.0, 12.987], [0.0, 1.413, 14.984], [1.998, 2.826, 14.984], [1.998, 4.238, 12.987], [0.0, 0.0, 16.983], [0.0, 1.413, 18.981], [1.998, 2.826, 18.981], [1.998, 4.238, 16.983], [0.0, 0.0, 20.98], [0.0, 1.413, 22.978], [1.998, 2.826, 22.978], [1.998, 4.238, 20.98], [0.0, 0.0, 24.976], [0.0, 1.413, 26.975], [1.998, 2.826, 26.975], [1.998, 4.238, 24.976], [0.0, 0.0, 28.973], [0.0, 1.413, 30.972], [1.998, 2.826, 30.972], [1.998, 4.238, 28.973]]}, "superlattice_after_relaxing": {"cell_A": [[3.996, 0.0, 0.0], [0.0, 5.651, 0.0], [0.0, 0.0, 31.971]], "symbols": ["Ga", "As", "Ga", "As", "Ga", "As", "Ga", "As", "Ga", "As", "Ga", "As", "Ga", "As", "Ga", "As", "Ge", "Ge", "Ge", "Ge", "Ge", "Ge", "Ge", "Ge", "Ge", "Ge", "Ge", "Ge", "Ge", "Ge", "Ge", "Ge"], "positions_A": [[0.0, -0.023, 0.974], [0.0, 1.331, 3.014], [1.998, 2.74, 3.001], [1.998, 4.196, 1.022], [-0.0, -0.073, 5.009], [-0.0, 1.343, 7.001], [1.998, 2.755, 6.988], [1.998, 4.167, 4.991], [-0.0, -0.071, 8.994], [-0.0, 1.341, 10.992], [1.998, 2.753, 10.974], [1.998, 4.168, 8.981], [-0.0, -0.086, 12.982], [-0.0, 1.371, 14.961], [1.998, 2.803, 15.009], [1.998, 4.156, 12.969], [-0.0, 0.024, 17.013], [-0.0, 1.499, 18.973], [1.998, 2.912, 18.986], [1.998, 4.265, 16.954], [-0.0, 0.074, 20.97], [-0.0, 1.485, 22.971], [1.998, 2.899, 22.985], [1.998, 4.312, 20.988], [0.0, 0.073, 24.971], [0.0, 1.487, 26.967], [1.998, 2.9, 26.985], [1.998, 4.311, 24.984], [0.0, 0.086, 28.969], [0.0, 1.44, 31.001], [1.998, 2.85, 30.941], [1.998, 4.324, 28.982]]}, "run_times": ["r²SCAN+rVV10 relaxation of a strained layer in VASP, 2 runs (4 atoms): 31 to 121 s each on 16 vCPUs (AMD EPYC).", "r²SCAN and HSE06 levels of a strained layer in VASP, 2 runs (4 atoms): 118 to 413 s each on 16 vCPUs (AMD EPYC).", "r²SCAN levels of a strained layer, without and with spin–orbit coupling, in VASP, 2 runs (4 atoms): 30 to 45 s each on 16 vCPUs (AMD EPYC).", "r²SCAN relaxation of the superlattice in VASP (32 atoms): 605 s on 16 vCPUs (Intel Xeon)."]}